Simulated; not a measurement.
{"formula": "SrY3Al8", "space_group": "R3m", "property": "orbital make-up of the electronic states", "method": {"name": "r²SCAN, with Löwdin's projections of the states", "program": "our DFT code", "known_error": "In our tests on 61 crystals, our DFT code and VASP agreed within 0.05 eV on a centre and 1 point on a share nine times in ten, but another choice of orbitals often changes a share by 10 to 60% of itself, and typically moves a centre by 0.1 eV, or by 0.3 for an early metal's d and 0.7 for a metal's p."}, "notes": ["Our DFT code projects the states on free atoms' orbitals, made orthogonal by Löwdin's method, and our own script averages over energy, so counts and shares are approximate.", "A shell's centre is the mean energy of the middle 80% of its filled states, over all its element's atoms, and its marks are the means around their 10% and 90% points. Its count includes its share of the bonds, so a formally empty shell has one too.", "Energies are from the Fermi level, and states are counted down to −17 eV. A shell may have gaps between its marks, so its centre is a mean and needn't be a level. Weight in a distant band can pull a mark far out, and the centre too.", "Densities of states are of both spins, and are converged to about 5%, except beside narrow peaks and in dips. Those at the Fermi level are averaged over about 0.1 eV, so beside a steep edge they take in its tail.", "The rest of the states lies in shells that aren't named, such as most elements' outer s, or in no orbital, as between the atoms. Most metals' empty p shells aren't projected on, so their neighbours' counts and shares take in part of that weight.", "The empty d shell of Sr is projected on for the shares, and not for the counts.", "The d shells of Sr and Y are wide enough to take in part of the neighbours' states, so their weight in the filled states and at the Fermi level can be too high."], "values": {"filled_shells": {"Y 4d": {"electrons_per_atom": 2.2, "centre_eV": -1.82, "lower_mark_eV": -5.2, "upper_mark_eV": -0.2}, "Al 3p": {"electrons_per_atom": 2.3, "centre_eV": -2.95, "lower_mark_eV": -6.9, "upper_mark_eV": -0.6}}, "states_at_the_fermi_level_per_eV_per_atom": 0.65, "mean_states_per_eV_per_atom_in_ranges_from_the_fermi_level": {"−1.5 to 0 eV": 0.49, "−0.3 to 0 eV": 0.53, "0 to 0.3 eV": 0.53, "0 to 1.5 eV": 0.43}, "shares_at_the_fermi_level_percent": {"Y 4d": 43, "Al 3p": 40, "Sr 4d": 8, "the rest": 9}, "states_at_the_fermi_level_per_eV_per_atom_of_its_element": {"Sr 4d": 0.64, "Y 4d": 1.11, "Al 3p": 0.39}}, "structure": {"cell": {"a": 5.618, "c": 27.528}, "sites": [["Sr", "3a", 0, 0, 0], ["Y", "3a", 0, 0, 0.1249], ["Y", "3a", 0, 0, 0.5001], ["Y", "3a", 0, 0, 0.6252], ["Al", "3a", 0, 0, 0.3123], ["Al", "3a", 0, 0, 0.8125], ["Al", "9b", 0.1658, 0.8342, 0.3981], ["Al", "9b", 0.1681, 0.8319, 0.8938]], "relaxed_in": "r²SCAN", "starting_structure": "a calculated one from the Alexandria database"}, "ground_state": {"method": "r²SCAN", "program": "our DFT code", "energy_above_hull_meV_per_atom": 31, "magnetic_order": "none"}, "notes_on_the_results": {"notes": ["Within 1.5 eV of the Fermi level the density of states, per eV and atom and averaged over about 0.1 eV, is highest (0.68) at +1.30 eV. Within 1.5 eV of the Fermi level it is lowest (0.24) at +0.65 eV."]}, "run_times": {"this_property": ["Our DFT code, r²SCAN single point with density of states, 2 runs (12 atoms, 8×8×8 k-mesh, 14×14×14 k-mesh for the density of states): 45 to 49 s each on 16 vCPUs (AMD EPYC).", "Of these, the runs added for the analysis of the shells (methods run: r²SCAN) used 12 vCPU-minutes.", "Of these, the runs added for the analysis of the Fermi level (methods run: r²SCAN) used 13 vCPU-minutes.", "A calculation may also rest on runs that weren't added for it."]}}